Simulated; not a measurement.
{"formula": "MgNiF5", "space_group": "C2/c", "property": "electric field gradients and quadrupole couplings", "method": {"name": "r²SCAN+U (U = 2.4 eV on Ni)", "program": "our DFT code", "known_error": "In our tests on 74 crystals, none a known magnet or with a U, 83 quadrupole couplings lay typically 10% from the measured ones, but small ones can be far off, and in four salts with nearly degenerate d orbitals Fe's Mössbauer splittings were mostly 1.6 to 3 times too large."}, "notes": ["The gradients are for atoms at rest. Vzz is the tensor's principal value of largest size. A coupling is the size of eQVzz/h, for the isotope's tabulated quadrupole moment Q (Stone, IAEA, INDC(NDS)-0833, 2021). A site's number counts its element's sites in the structure's order.", "The gradient at Ni is less sure than the known error says. In our repeats of gradients over 0.3 × 10²¹ V/m² that passed our other checks, our DFT code's and VASP's sizes differed by over a quarter at 17 of 48 sites of Ni and 12 of 44 of Ir, against 4% of all others.", "The gradients are those of the magnetic state, whose order, uneven filling of the orbitals or slight distortion can give a site a gradient or an asymmetry that the structure's symmetry forbids. Where it makes a site's atoms differ, the largest is given. An NQR line leaves out the hyperfine field of that order, which would split it.", "The remaining notes are on the crystal's structure and ground state.", "In our tests on five chlorides and bromides, the gap in r²SCAN with a U was up to 1.5 eV too narrow. We have tested no fluoride, whose gap may be several eV too narrow.", "r²SCAN+U can choose the wrong magnetic order, or give one to a crystal that really has none."], "caution": "Some of these results are doubtful; see the notes after them.", "values": {"sites": {"Mg": {"Vzz_1e21_V_per_m2": 1.65, "asymmetry": 0.38, "Vzz_axis": "along c", "isotope": "25Mg", "quadrupole_coupling_size_MHz": 7.95, "highest_NQR_line_MHz": 2.32}, "Ni": {"Vzz_1e21_V_per_m2": -11.7, "asymmetry": 0.23, "isotope": "61Ni", "quadrupole_coupling_size_MHz": 45.9, "highest_NQR_line_MHz": 23.2}, "F1": {"Vzz_1e21_V_per_m2": -9.75, "asymmetry": 0.86}, "F2": {"Vzz_1e21_V_per_m2": 15.5, "asymmetry": 0.37}, "F3": {"Vzz_1e21_V_per_m2": 19.5, "asymmetry": 0.05}}}, "structure": {"cell": {"a": 8.341, "b": 5.854, "c": 7.425, "beta": 117.35}, "sites": [["Mg", "4e", 0, 0.466, 0.25], ["Ni", "4a", 0, 0, 0], ["F", "4e", 0, 0.122, 0.25], ["F", "8f", 0.0264, 0.3012, 0.9585], ["F", "8f", 0.2389, 0.0382, 0.6348]], "relaxed_in": "r²SCAN+U (U = 2.4 eV on Ni)", "starting_structure": "a calculated one from the Materials Project"}, "ground_state": {"method": "r²SCAN+U", "program": "our DFT code", "energy_above_hull_meV_per_atom": 43, "magnetic_order": "antiferromagnetic"}, "notes_on_the_results": {"notes": ["Where the asymmetry is near 1, Vzz's sign and axis say little.", "The remaining notes are on the crystal's structure and ground state.", "The electrons with a U may settle in several states, and this is the lowest that a search found in this cell."]}, "run_times": {"this_property": ["Our DFT code, r²SCAN+U single point with electric field gradients (14 atoms, 252 k-points, spin-polarised): 86 s on 16 vCPUs (Intel Xeon)."]}}